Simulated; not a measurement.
{"formula": "Re", "space_group": "P6_3/mmc", "property": "surface energy and work function", "of": {"face": "(1 0 -1 0)", "termination": "Re, with Re at 0.80 Å beneath it as cut"}, "method": {"name": "r²SCAN on a slab", "program": "dft", "known_error": "In our r²SCAN tests, work functions were 0.2 eV too low on average and up to 0.7 (37 faces of 16 crystals), and five elements' mean surface energies within 21% of measurement; compounds' are untested."}, "notes": ["The surface stress is rough: in our test on one face of a metal, it went from 0.8 to 1.9 N/m with the mesh and the thickness.", "The cut breaks 48.8 Re–Re (2.74 to 2.76 Å) bonds per nm², for the two new faces together.", "The slab is bare and stoichiometric. A learned potential (PET-OMat) chose its cut and starting positions, from which r²SCAN relaxed it. A reconstruction may have been missed, and no other thickness was tried.", "The values leave out spin–orbit coupling."], "caution": "The crystal's structure or ground state is in some doubt; see the notes after the results.", "structure": {"cell": {"a": 2.758, "c": 4.462}, "sites": [["Re", "2c", "1/3", "2/3", 0.25]], "relaxed_in": "r²SCAN", "starting_structure": "a measured one from the Crystallography Open Database", "slab": {"atoms": 14, "thickness_A": 16.7, "surface_cell": {"a": 2.76, "b": 4.46, "gamma": 90.0}}}, "values": {"surface_energy_J_per_m2": 3.11, "work_function_eV": 4.7, "tensile_surface_stress_averaged_over_directions_N_per_m": 4.8, "outer_atoms_move_out_from_slab_middle_A": {"Re": -0.13}}, "measured": ["Measured: work function 5.1 eV ((10-10) face, textured ribbon)."], "ground_state": {"method": "r²SCAN", "program": "dft", "energy_above_hull_meV_per_atom": 0, "magnetic_order": "none"}, "notes_on_the_results": {"notes": ["The remaining notes are on the crystal's structure and ground state.", "Learned potentials relaxed some other structures of this formula and put them higher, and DFT didn't calculate them, so one may still be lower."]}, "run_times": {"this_property": ["The learned potential PET-OMat, first guess at the structure, which DFT may not use (2 atoms): 9 s on 4 vCPUs (AMD EPYC).", "The learned potential PET-OMat, screening and relaxations of candidate slabs, 3 runs (at most 112 atoms): from 17 s (1 face) to 70 s (12 faces) on 16 vCPUs (AMD EPYC), summing to 1.9 min.", "r²SCAN relaxation in a fixed cell (8 atoms, 196 k-points, cell with vacuum, 4 steps): 19 s on 4 vCPUs (AMD EPYC).", "r²SCAN relaxation in a fixed cell, 2 runs (14 atoms, cell with vacuum): 39 s (126 k-points, 3 steps) and 1.8 min (98 k-points, 9 steps) on 16 vCPUs (AMD EPYC).", "r²SCAN single point, 4 runs: from 3 s (2 atoms, 6,000 k-points) to 19 s (2 atoms, 6,820 k-points) on 4 vCPUs (AMD EPYC), summing to 41 s.", "r²SCAN single point, 2 runs (14 atoms, cell with vacuum): 12 s (260 k-points) and 27 s (220 k-points) on 16 vCPUs (AMD EPYC).", "Together these used 84 vCPU-minutes.", "These runs were for 3 cuts of its faces together."]}}